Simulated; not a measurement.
{"formula": "Ba2Sr6Ca3", "space_group": "Immm", "property": "relaxed structure and formation energy", "method": {"name": "r²SCAN", "program": "dft", "known_error": "On alloys and other crystals with few anions or none in our tests, it missed measured formation enthalpies by 0.05 eV per atom and volumes by 1.5% on average. Its competing phases and elements may have used any of our builds. Put on one zero, their energies agreed within 0.13 meV per atom in nine of ten, but about one magnetic run in fifty ended in another state."}, "notes": ["DFT took every step of the relaxation. No distortion of lower symmetry was looked for, except any that an order of spins or orbitals brings, so the crystal may be unstable against one.", "The hull is built from a list of measured and predicted phases of these elements, in the same method. Most of those were relaxed by a learned potential and then loosely by DFT, which in a few left the potential's cell as it was.", "The states at the Fermi level are averaged over about 0.1 eV.", "A label such as Sr1 counts that element's sites, in the structure's order.", "The formation energy is relative to bcc Ba, fcc Sr (ferromagnetic in r²SCAN, unlike the real metal; the moments lower that metal by about 8 meV per Sr atom) and fcc Ca."], "caution": "Some of these results are doubtful; see the notes after them.", "values": {"formation_energy_eV_per_atom": 0.065, "energy_above_hull_meV_per_atom": 78, "cohesive_energy_eV_per_atom": 1.85, "band_gap_eV": 0.0, "states_at_fermi_level_per_eV_per_atom": 0.9, "unenhanced_sommerfeld_coefficient_mJ_per_K2_per_mol_of_atoms": 2.12, "density_g_per_cm3": 2.45, "volume_Å3_per_atom": 56.71, "magnetic_order": "ferrimagnetic", "kind_of_order_is_decided_in_this_method": false, "net_moment_μB_per_formula_unit": 0.32, "dimensions_of_bonding": 3, "is_polar": false, "nearest_neighbours_Å": {"Sr–Ca": 3.81, "Ba–Sr": 4.24}, "neighbours": {"Ba": "8 Sr (4 at 4.24, 2 at 4.27 and 2 at 4.29 Å) and 4 Ca (2 at 4.35 and 2 at 4.61 Å)", "Sr1": "4 Ca (2 at 4.16 and 2 at 4.40 Å), 2 Ba at 4.27 Å and 5 Sr (1 at 4.28 and 4 at 4.42 Å)", "Sr2": "4 Ca (1 at 3.81, 2 at 4.07 and 1 at 4.22 Å), 3 Sr (1 at 4.18 and 2 at 4.42 Å) and 3 Ba (2 at 4.24 and 1 at 4.29 Å)", "Ca1": "8 Sr (4 at 3.81 and 4 at 4.16 Å) [cube]", "Ca2": "8 Sr (4 at 4.07, 2 at 4.22 and 2 at 4.40 Å) and 4 Ba (2 at 4.35 and 2 at 4.61 Å) [anticuboctahedron]"}, "lowest_mixture_of_other_formulas": [{"formula": "Sr2Ca", "space_group": "P-3m1", "share_of_atoms": 0.776, "formation_energy_eV_per_atom": -0.01, "structure_is_from": "our own calculations"}, {"formula": "Ba13Sr2", "space_group": "P-1", "share_of_atoms": 0.21, "formation_energy_eV_per_atom": -0.022, "structure_is_from": "Alexandria"}, {"formula": "Ca", "share_of_atoms": 0.014}], "energy_above_that_mixture_meV_per_atom": 78, "lower_form_from_a_second_start": {"space_group": "Immm", "cell": {"a": 6.758, "b": 10.566, "c": 17.189}, "sites": [["Ba", "4i", 0, 0, 0.1433], ["Sr", "4g", 0, 0.3133, 0], ["Sr", "8l", 0, 0.1993, 0.36], ["Ca", "2b", 0, 0.5, 0.5], ["Ca", "4j", 0.5, 0, 0.2894]]}}, "structure": {"cell": {"a": 6.711, "b": 9.197, "c": 20.214}, "sites": [["Ba", "4i", 0, 0, 0.1727], ["Sr", "4g", 0, 0.2675, 0], ["Sr", "8l", 0, 0.2272, 0.3581], ["Ca", "2b", 0, 0.5, 0.5], ["Ca", "4j", 0.5, 0, 0.3097]], "relaxed_in": "r²SCAN", "before_relaxation": {"source": "a calculated one from the Alexandria database", "space_group": "Immm", "cell": {"a": 6.511, "b": 9.819, "c": 18.851}, "sites": [["Ba", "4i", 0, 0, 0.1603], ["Sr", "4g", 0, 0.2901, 0], ["Sr", "8l", 0, 0.2193, 0.3513], ["Ca", "2b", 0, 0.5, 0.5], ["Ca", "4j", 0.5, 0, 0.3062]]}}, "notes_on_the_results": {"notes": ["A rougher run with slight opposed spins ended close enough in energy to parallel spins that those may not be the lowest, so the kind of order isn't decided.", "A second start reached a lower form with another magnetic state, so the kind of order isn't decided.", "Started from a learned potential's guess instead, DFT relaxes the crystal into another form, with space group Immm and 55.79 Å³ per atom, which is 3 meV per atom lower. That form is ferromagnetic, with moments of up to 0.07 μB within atomic spheres.", "Neighbours in that form: Ba has 8 Sr (2 at 4.13, 2 at 4.28 and 4 at 4.64 Å) and 4 Ca (2 at 4.18 and 2 at 4.21 Å). Sr1 has 5 Sr (1 at 3.95 and 4 at 4.15 Å), 2 Ca at 4.12 Å and 2 Ba at 4.13 Å. Sr2 has 4 Ca (1 at 3.99, 1 at 4.09 and 2 at 4.16 Å), 3 Sr (2 at 4.15 and 1 at 4.21 Å) and 3 Ba (1 at 4.28 and 2 at 4.64 Å). Ca1 has 4 Sr at 3.99 Å and 4 Ba at 4.18 Å. Ca2 has 8 Sr (2 at 4.09, 2 at 4.12 and 4 at 4.16 Å) and 2 Ba at 4.21 Å.", "The other values and the later notes are of the crystal, and not of that form.", "Another structure of this formula, one from Alexandria in space group R-3m, lies 56 meV per atom below the crystal. That structure has a formation energy of 0.009 eV per atom and 53.5 Å³ per atom, and is listed with 11 atoms in its primitive cell. On its own mesh of k-points, that structure's gap is zero in r²SCAN.", "DFT often gives a metal weak moments that the real one lacks, so this one's may not be real."]}, "run_times": {"relaxation_and_ground_state": ["The learned potential PET-MAD, first guess at the structure, which DFT may not use (11 atoms): 12 s on 4 vCPUs (Intel Xeon).", "r²SCAN single point, 5 runs (11 atoms): from 9 s (72 k-points, light settings) to 36 s (64 k-points, spin-polarised, light settings) on 4 vCPUs, summing to 1.9 min.", "r²SCAN single point, 21 runs (spin-polarised, light settings): from 11 s (11 atoms, 72 k-points) to 2.3 min (22 atoms, 36 k-points) on 16 vCPUs, summing to 19 min.", "r²SCAN relaxation, 16 runs: from 7 s (11 atoms, 135 k-points, 2 steps) to 8.1 min (22 atoms, 32 k-points, spin-polarised, 8 steps) on 16 vCPUs, summing to 21 min.", "r²SCAN single point with band energies (11 atoms, 144 k-points, bands at 78 k-points, spin-polarised): 83 s on 16 vCPUs (Intel Xeon).", "Together these used 11 vCPU-hours."]}}